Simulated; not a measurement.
{"formula": "KTlMgF4", "space_group": "I4mm", "property": "spin–orbit splittings at the band edges", "method": {"name": "r²SCAN with spin–orbit coupling", "program": "dft", "known_error": "In our tests on 11 semiconductors with no atom heavier than tellurium, r²SCAN's split-off energies were typically 5% under the measured ones (in Carrier and Wei, arXiv:cond-mat/0403409), while its gaps are usually too narrow, and its spin splittings have had only one test against measurement (Sakano et al., arXiv:1205.3005)."}, "notes": ["The bands, and so the gap, were made self-consistent with spin–orbit coupling, with no atom moved.", "Coordinates of k are in the reciprocal axes of the conventional cell.", "The remaining notes are on the crystal's structure and ground state.", "Without spin–orbit coupling, the gap in r²SCAN of a halide of Tl or Pb is typically about 10% too narrow.", "With spin–orbit coupling a gap in r²SCAN is usually too narrow, so it needn't be nearer the real one than the gap without."], "values": {"r²SCAN_gap_without_the_coupling_eV": 4.45, "r²SCAN_gap_with_the_coupling_eV": 4.18, "valence_top_at": "near k = (0.51, 0, 0.05)", "conduction_bottom_at": "near k = (0.5, 0, 0.33)", "valence_spin_splitting_meV": 2, "conduction_spin_splitting_meV": 1, "conduction_spin_splitting_coefficient_α_eV_Å": 0.1}, "structure": {"cell": {"a": 3.995, "c": 13.627}, "sites": [["K", "2a", 0, 0, 0], ["Tl", "2a", 0, 0, 0.299], ["Mg", "2a", 0, 0, 0.6462], ["F", "2a", 0, 0, 0.5011], ["F", "2a", 0, 0, 0.7934], ["F", "4b", 0, 0.5, 0.1448]], "relaxed_in": "r²SCAN", "starting_structure": "a calculated one from the Alexandria database"}, "ground_state": {"method": "r²SCAN", "program": "dft", "energy_above_hull_meV_per_atom": 33, "magnetic_order": "none"}, "notes_on_the_results": {"notes": ["Without the coupling, neither edge is a threefold level that lies clear of the other bands, so no split-off energy is given.", "Spins at the valence edge: the band's two branches lie 2.3 meV apart. The edge is a valley away from the k-points at which time reversal makes them meet, so it has no linear coefficient.", "Spins at the conduction edge: the band's two branches lie within 1 meV of each other. Near the zone-boundary point k = (0.5, 0, 0.5) they part by 2αk, with a linear coefficient α of 0.10 eV Å roughly along [1 0 0], 0.06 along [0 1 0], and next to nothing at right angles to both. The spins circle round the point at right angles to k, in Rashba's pattern. Their component along any one axis makes up at most 77% of their squared length, with each direction of k weighted by its splitting squared. The points that are equivalent to it, or nearly, have other axes, and over them all the share is 48%. Rashba's pattern makes up 89% of the spins' squared length, with the same weights."]}, "run_times": {"this_property": ["r²SCAN+SOC single point with band energies (7 atoms, 100 k-points, with a search for the band edges over many further k-points): 7 s on 16 vCPUs (AMD EPYC)."]}}